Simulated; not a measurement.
{"formula": "Ga2Te2Se", "space_group": "Cc", "property": "band gap under pressure", "method": {"name": "r²SCAN+rVV10, from cells of slightly less and more volume with the shape and atoms relaxed, at 0 K", "program": "dft", "known_error": "In our tests of r²SCAN on nine mostly stiff crystals without moments, the gap's dE/d ln V was on average 1.0 eV from the measured one and its dE/dP 7 meV per GPa, though a soft crystal's error per GPa can be many times that."}, "notes": ["The slopes leave out spin–orbit coupling, which can change them.", "The remaining notes are on the crystal's structure and ground state.", "The gap in r²SCAN+rVV10 is typically 20 to 30% too narrow, by our tests.", "With spin–orbit coupling a gap in r²SCAN+rVV10 is usually too narrow, so it needn't be nearer the real one than the gap without."], "structure": {"cell": {"a": 12.297, "b": 7.06, "c": 7.907, "beta": 120.76}, "sites": [["Ga", "4a", 0, 0.057, 0], ["Ga", "4a", 0.1551, 0.3948, 0.4973], ["Te", "4a", 0.0133, 0.4159, 0.1093], ["Te", "4a", 0.3562, 0.3877, 0.1137], ["Se", "4a", 0.1992, 0.0888, 0.6331]], "relaxed_in": "r²SCAN+rVV10", "starting_structure": "a calculated one from the Open Quantum Materials Database"}, "values": {"gap_slope_with_pressure_meV_per_GPa": -71.9, "gap_slope_with_log_volume_eV": 2.15, "least_direct_gap_slope_with_log_volume_eV": 2.15, "hydrostatic_bulk_modulus_GPa": 29.8}, "measured": ["Measured on Ga2SeTe2 (defect zincblende, periodic 2D vacancy structures, F-43m): bulk modulus 45 GPa (powder, 300 K, high-pressure X-ray diffraction in diamond anvil cell).", "Measured on Ga2SeTe2 (defect zincblende, semi-periodic 2D vacancy structures, F-43m): bulk modulus 40.5 GPa (powder, 300 K, high-pressure X-ray diffraction in diamond anvil cell)."], "ground_state": {"method": "r²SCAN+rVV10", "program": "dft", "energy_above_hull_meV_per_atom": 15, "band_gap_eV": 1.47, "band_gap_with_spin_orbit_eV": 1.29, "magnetic_order": "none"}, "notes_on_the_results": {"notes": ["With 2% less and more volume (steps of 0.02 in ln V), and the shape and atoms relaxed, the pressure changes by +0.63 and −0.56 GPa, which is a bulk modulus of 29.8 GPa. Each 1% of volume changes a by 0.44%, b by 0.28% and c by 0.27%, and the angles too.", "The r²SCAN+rVV10 gap changes by −43 meV when squeezed and by +42 meV when stretched, so dE/d ln V is 2.15 eV and dE/dP is −71.9 meV per GPa.", "The gap stays direct, so the least direct gap has nearly the same slope."]}, "run_times": {"this_property": ["r²SCAN+rVV10 relaxation in a fixed cell, 9 runs (10 atoms, 135 k-points): from 25 s (3 steps) to 60 s (5 steps) on 16 vCPUs (Intel Xeon), summing to 5.9 min.", "r²SCAN+rVV10 single point with band energies, 3 runs (10 atoms, 36 k-points, bands at 50 k-points): 11 to 16 s each on 16 vCPUs (Intel Xeon), summing to 41 s.", "Together these used 1.7 vCPU-hours."]}}